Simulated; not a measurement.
{"formula": "BiSF", "space_group": "Pnma", "property": "one free layer's structure and bands, and the energy to peel it off the crystal", "method": {"name": "r²SCAN+rVV10, with HSE06 for the gap that is marked so", "program": "dft", "known_error": "In our tests its exfoliation energies lay within the wide scatter of measurements for three crystals and 35% under the one measurement for a fourth, the gaps of 11 monolayers were on average a fifth narrower than tunnelling spectra give on a substrate (which itself narrows them), and the ionisation energies of three dichalcogenides were within 0.15 eV of the usual values on a substrate, so that with the narrow gaps their affinities came out 0.4 to 0.6 eV too large, while wide-gap BN's ionisation energy was 1.5 eV too small. Those tests were all without HSE06."}, "notes": ["Energies are for each Å² that the layer has in the crystal.", "X lies along the layer's a, and Y along its b.", "Here k is in the reciprocal vectors of the layer's cell.", "The layer's other figures leave out spin–orbit coupling.", "The layer was relaxed with about 14 Å of vacuum between its images, keeping its symmetry, and wasn't tested for distortions or unstable vibrations. Its cell is converged to about 0.3% by its stress, with any steps made between relaxations in fixed cells.", "The space group and the ground state are the bulk crystal's, as are the sizes of the errors in the later notes, though their warnings about the method hold for the layer too.", "The remaining notes are on the crystal's structure and ground state.", "Without spin–orbit coupling, the gap in r²SCAN+rVV10 of a compound of Pb, Bi or Po can be far wider than the real one, as it is in PbTe and Bi₂Te₃.", "With spin–orbit coupling a gap in r²SCAN+rVV10 is usually too narrow, so it needn't be nearer the real one than the gap without."], "caution": "Some of these results are doubtful; see the notes after them.", "structure": {"free_layer": {"layer_group_in_its_standard_setting": "p2_1/m11", "cell": {"a": 4.161, "b": 5.977, "gamma": 90.0}, "columns": ["element", "x", "y", "height_Å"], "atoms": [["Bi", 0.25, 0.7676, -0.83], ["Bi", 0.75, 0.2324, 0.83], ["S", 0.75, 0.0767, -1.502], ["S", 0.25, 0.9233, 1.502], ["F", 0.75, 0.6051, -0.251], ["F", 0.25, 0.3949, 0.251]], "relaxed_in": "r²SCAN+rVV10"}, "bulk_crystal": {"cell": {"a": 6.697, "b": 3.915, "c": 8.539}, "sites": [["Bi", "4c", 0.244, 0.25, 0.0888], ["S", "4c", 0.0314, 0.25, 0.8259], ["F", "4c", 0.1333, 0.25, 0.4541]], "relaxed_in": "r²SCAN+rVV10", "starting_structure": "a calculated one from the Alexandria database"}}, "values": {"exfoliation_energy_meV_per_Å2": 43.0, "exfoliation_energy_meV_per_atom": 188, "exfoliation_energy_without_relaxing_the_layer_meV_per_Å2": 58.8, "layer_band_gap_eV": 2.71, "layer_gap_is_direct": null, "layer_least_direct_gap_eV": 2.79, "layer_least_direct_gap_at": "Y", "layer_band_gap_hse06_eV": 3.26, "layer_band_gap_with_spin_orbit_eV": 2.04, "layer_ionisation_energy_eV": 5.93, "layer_electron_affinity_eV": 3.22, "layer_magnetic_order": "none", "layer_thickness_between_outermost_nuclei_Å": 3.0, "layer_strain_when_freed_percent": {"least": -10.8, "greatest": 6.3}, "layer_spacing_in_the_crystal_Å": 4.27, "shortest_contact_between_layers_Å": 3.19}, "ground_state": {"method": "r²SCAN+rVV10", "program": "dft", "energy_above_hull_meV_per_atom": 3, "magnetic_order": "none"}, "notes_on_the_results": {"notes": ["The layer changes its shape when it's freed, with atoms moving by up to 0.7 Å.", "The layer's gap comes out indirect, with its valence top at a point near k = (0.2, 0.5) and its conduction bottom at Y, but by under 0.1 eV, too little for the method to settle.", "In HSE06, by the DFT code, at the same positions and without spin–orbit coupling, the layer's gap is 3.26 eV, direct or nearly so. The crystal's gap in HSE06 is 2.68 eV.", "In the DFT code's r²SCAN+rVV10, the layer's gap is 2.04 eV with spin–orbit coupling and 2.71 eV without.", "The shortest contact between the crystal's layers is Bi–S, which may be partly a chemical bond, unlike those in the van der Waals crystals of our tests.", "The longer bonds between the layers would make the crystal count as three-dimensional if all were about 0.1 Å shorter, so calling it layered says little about how firmly the layers hold."]}, "run_times": {"this_property": ["r²SCAN+rVV10 single point, 14 runs: from 7 s (6 atoms, 24 k-points, cell with vacuum) to 18 s (12 atoms, 96 k-points) on 4 vCPUs (AMD EPYC), summing to 3.1 min.", "r²SCAN+rVV10 relaxation in a fixed cell, 10 runs (6 atoms, 24 k-points, cell with vacuum): from 13 s (6 steps) to 18 s (7 steps) on 4 vCPUs (AMD EPYC), summing to 2.6 min.", "r²SCAN+rVV10 single point with band energies, 2 runs (6 atoms, 24 k-points, bands at 70 k-points, cell with vacuum): 9 to 11 s each on 16 vCPUs (AMD EPYC).", "r²SCAN+rVV10 single point with band energies, 2 runs (6 atoms, 24 k-points, bands at 18 k-points, cell with vacuum): 7 to 9 s each on 4 vCPUs (AMD EPYC).", "HSE06 single point with band energies, 2 runs: 14 s (6 atoms, 24 k-points, bands at 2 k-points) and 23 s (12 atoms, 54 k-points, bands at 7 k-points) on 16 vCPUs (AMD EPYC).", "r²SCAN+rVV10+SOC single point with band energies, 2 runs (6 atoms, 16 k-points, cell with vacuum): 9 s (with a search for the band edges over many further k-points) and 13 s (bands at 15 k-points) on 16 vCPUs (AMD EPYC).", "Together these used 45 vCPU-minutes."]}}